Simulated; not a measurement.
{"formula": "TlInF6", "space_group": "P-31c", "property": "relaxed structure and formation energy", "method": {"name": "r²SCAN", "program": "our DFT code", "known_error": "On oxides and halides in our tests, it missed measured formation enthalpies by 0.07 eV per atom and volumes by 1% on average. Its competing phases and elements may have used any of our builds. Put on one zero, their energies agreed within 0.13 meV per atom in nine of ten, but about one magnetic run in fifty ended in another state."}, "notes": ["A learned potential took the relaxation's first steps, and DFT finished it. No distortion of lower symmetry was looked for, except any that an order of spins or orbitals brings, so the crystal may be unstable against one.", "The values with spin–orbit coupling rest on a further run, with no atom moved. All the others leave it out. In our tests on six compounds, our DFT code and VASP differed by 0.01 eV per atom on average in the coupling's effect on the formation energy.", "The hull is built from a list of measured and predicted phases of these elements, in the same method. Most of those were relaxed by a learned potential and then loosely by DFT, which in a few left the potential's cell as it was.", "Without spin–orbit coupling, which lowers free atoms of Tl, Pb, Bi and Po, the cohesive energy is too high.", "The formation energy is relative to hcp Tl, tetragonal In and F₂ molecules.", "The gap of a halide in r²SCAN is typically 25 to 35% too narrow, by our tests."], "structure": {"cell": {"a": 5.223, "c": 10.137}, "sites": [["Tl", "2b", 0, 0, 0], ["In", "2c", "1/3", "2/3", 0.25], ["F", "12i", 0.0184, 0.3414, 0.1281]], "relaxed_in": "r²SCAN", "before_relaxation": {"source": "a calculated one from the Alexandria database", "space_group": "P-31c", "cell": {"a": 5.362, "c": 10.201}, "sites": [["Tl", "2b", 0, 0, 0], ["In", "2c", "1/3", "2/3", 0.25], ["F", "12i", 0.0246, 0.342, 0.1274]]}}, "values": {"formation_energy_eV_per_atom": -2.381, "energy_above_hull_meV_per_atom": 24, "cohesive_energy_eV_per_atom": 3.6, "band_gap_eV": 3.44, "gap_is_direct": true, "least_direct_gap_eV": 3.44, "density_g_per_cm3": 6.01, "volume_Å3_per_atom": 14.97, "magnetic_order": "none", "formation_energy_with_spin_orbit_eV_per_atom": -2.363, "band_gap_with_spin_orbit_eV": 3.42, "least_direct_gap_with_spin_orbit_eV": 3.42, "dimensions_of_bonding": 3, "is_polar": false, "nearest_neighbours_Å": {"In–F": 2.08, "Tl–F": 2.17}, "neighbours": {"Tl": "6 F at 2.17 Å [TlF₆ octahedron]", "In": "6 F at 2.08 Å [InF₆ octahedron]", "F": "1 In at 2.08 Å and 1 Tl at 2.17 Å (In–F–Tl 136°)"}, "shortest_distances_of_other_pairs_Å": {"Tl–In": 3.94}, "lowest_mixture_of_other_formulas": [{"formula": "InF3", "space_group": "R-3c", "share_of_atoms": 0.5, "formation_energy_eV_per_atom": -2.804, "structure_is_from": "the Materials Project"}, {"formula": "TlF3", "space_group": "Pnma", "share_of_atoms": 0.5, "formation_energy_eV_per_atom": -2.006, "structure_is_from": "the Materials Project"}], "energy_above_that_mixture_meV_per_atom": 24}, "notes_on_the_results": {"notes": ["Through its 6 F, Tl shares corners with 6 In. Through its 6 F, In shares corners with 6 Tl.", "Another structure of this formula, one from the Materials Project in space group R-3, lies 3 meV per atom below the crystal, which counts as a tie, and has nearly the same volume.", "No moments survive from a start with parallel spins.", "The band gap is direct, at Γ."]}, "run_times": {"relaxation_and_ground_state": ["The learned potential PET-MAD, first guess at the structure, which DFT may not use (16 atoms): 11 s on 4 vCPUs (AMD EPYC).", "Our DFT code, r²SCAN single point, 3 runs (16 atoms): from 9 s (32 k-points) to 17 s (196 k-points) on 4 vCPUs (Intel Xeon), summing to 39 s.", "Our DFT code, r²SCAN relaxation (16 atoms, 48 k-points, 6 steps): 22 s on 4 vCPUs (Intel Xeon).", "Our DFT code, r²SCAN single point with band energies, 2 runs (16 atoms, 48 k-points): 11 s (bands at 15 k-points) and 25 s (bands at 35 k-points) on 4 vCPUs (Intel Xeon).", "Our DFT code, r²SCAN+SOC single point with band energies (16 atoms, 32 k-points, bands at 8 k-points): 5 s on 16 vCPUs (Intel Xeon).", "Together these used 8.5 vCPU-minutes."]}}